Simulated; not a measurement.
{"formula": "ZrTaGaC", "space_group": "P-6m2", "property": "optical response and colour of a metal", "method": {"name": "r²SCAN", "program": "dft", "known_error": "In our tests on 21 metals, its reflectance near 633 nm missed the measured one by 4 percentage points in the median, but by 19 to 28 in copper, TiN and AuAl₂, and in an earlier test by 38 in VN."}, "notes": ["The spectrum is that of independent particles, without local fields or spin–orbit coupling. The free electrons' damping isn't calculated, but taken as 0.1 eV. The transitions between bands are smeared by 0.1 eV, and their lifetimes, which would smooth peaks and dips, are left out.", "A reflectance is a flat surface's at normal incidence, and the colour is that of its mirror reflection in daylight. They and ε are means over polarisations. The film is free-standing and has that mean ε, and the sunlight is AM1.5G. The sphere is far smaller than the wavelength, and a value for a range is a mean over photon energy.", "The lowest plasmon is taken as the first energy at which ε₁ rises through zero with an ε₂ under 2, or under 5 if that zero is sharp. The strongest peak of energy loss can lie far higher. Over 8 eV ε₁ often grazes zero, so the plasmon can be many eV wide, and another zero could have counted. Its energy hasn't been tested against measurement."], "structure": {"cell": {"a": 3.204, "c": 13.848}, "sites": [["Zr", "2g", 0, 0, 0.3348], ["Ta", "2h", "1/3", "2/3", 0.153], ["Ga", "1a", 0, 0, 0], ["Ga", "1d", "1/3", "2/3", 0.5], ["C", "2i", "2/3", "1/3", 0.2383]], "relaxed_in": "r²SCAN", "starting_structure": "a calculated one from the Open Quantum Materials Database"}, "values": {"unscreened_plasma_energy_of_free_electrons_eV": 3.37, "least_unscreened_plasma_energy_over_polarisations_eV": 2.74, "polarisation_of_plasmon_and_onset": "across c", "lowest_plasmon_eV": 18.86, "interband_onset_eV": null, "reflectance_percent": {"450 nm": 49, "550 nm": 49, "633 nm": 49, "650 nm": 49}, "permittivity_at_633_nm": {"ε1": 4.2, "ε2": 18}, "interband_ε2": {"0.5 eV": 37, "0.75 eV": 38, "1 eV": 33, "1.25 eV": 32, "1.5 eV": 25, "2 eV": 18, "3 eV": 14, "5 eV": 10}, "colour_CIELAB": {"L*": 75, "a*": 1, "b*": 0, "C*": 1}, "sunlight_absorbed_by_an_opaque_piece_percent": 46, "daylight_through_a_10_nm_film_percent": 25, "width_of_hyperbolic_range_eV": 0.0, "absorption_of_a_small_sphere_in_water_um2_per_um3": {"400 to 700 nm": 14, "700 to 1350 nm": 5.1}, "mean_interband_ε2_from_800_to_2500_nm": 33}, "ground_state": {"method": "r²SCAN", "program": "dft", "energy_above_hull_meV_per_atom": 46, "magnetic_order": "none"}, "notes_on_the_results": {"notes": ["The free electrons' plasma energy is 3.37 eV (3.6 across c and 2.7 along c). The plasmon is given for light polarised across c, where the crystal conducts best. That polarisation's ε₁ first rises through zero at 0.54 eV, but with an ε₂ of 42 that is too damped to count as a plasmon. The lowest zero that is sharp, or has little loss, is the plasmon at 18.86 eV.", "For light polarised across c, the ε₂ of the transitions between bands is already over 1 at 0.3 eV, the lowest energy that is looked at, so no onset is given. A clear window, in which it stays under 1 just above the plasmon, is looked for only where the plasmon lies under 5 eV.", "At 633 nm, depending on the polarisation, it reflects 51% across c and 45% along c, a contrast of 6 points.", "The absorption of a small sphere of it in water has no strong, clear peak between 0.5 and 5 eV, but rises to 39 μm² per μm³ by 5 eV. The sphere's plasmon needs ε₁ near −3.5 and a small ε₂.", "From 6.01 eV to 6.73 eV, ε₁ is negative for one polarisation and positive for another, and that is the widest of several such stretches. But to count as hyperbolic it has to be larger in size than ε₂ in both, and no such range is 0.05 eV wide. Within that stretch it comes nearest at 6.26 eV, where ε is −1.5 + 7.6i across c and 1.9 + 9.5i along c."]}, "run_times": {"this_property": ["r²SCAN single point with independent-particle optics (8 atoms, 784 k-points, 101 bands, k·p interpolation between the k-points): 2.0 min on 4 vCPUs (Intel Xeon)."]}}